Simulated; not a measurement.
{"formula": "NaAu(CN3S2)2·3H2O", "space_group": "P-1", "property": "relaxed structure and formation energy", "method": {"name": "r²SCAN+rVV10", "program": "dft", "known_error": "On molecular and organic crystals with hydrogen in our tests, none with a Hubbard U, it put 14 formation energies 0.1 eV per atom below their measured enthalpies, and made volumes 5% too small, on average. Its competing phases and elements may have used any of our builds. Put on one zero, their energies agreed within 0.13 meV per atom in nine of ten, but about one magnetic run in fifty ended in another state."}, "notes": ["The values with spin–orbit coupling rest on a further run, with no atom moved. All the others leave it out.", "The hull is built from a list of measured and predicted phases of these elements, in the same method. Most of those were relaxed by a learned potential and then loosely by DFT, which in a few left the potential's cell as it was.", "In our tests the cohesive energies of 22 transition metals missed by 0.4 eV per atom on average, and a compound carries its elements' errors in proportion.", "The formation energy leaves out zero-point energy, which matters with so much hydrogen.", "A label such as C1 counts that element's sites, in the structure's order.", "Our list of phases has no other structure of this formula, so none was compared.", "In our tests on compounds of Rh, Ir, Pd, Pt or Au with oxygen or a halogen, the gap in r²SCAN+rVV10 was typically 30 to 50% narrower than HSE06's, which may itself be too wide."], "structure": {"cell": {"a": 3.647, "b": 12.289, "c": 13.911, "alpha": 101.39, "beta": 92.59, "gamma": 98.99}, "sites": [["Na", "2i", 0.2148, 0.2835, 0.3777], ["Au", "2i", 0.184, 0.3887, 0.9683], ["C", "2i", 0.0442, 0.7319, 0.2565], ["C", "2i", 0.2518, 0.2395, 0.1262], ["O", "2i", 0.2186, 0.5914, 0.6453], ["O", "2i", 0.338, 0.3796, 0.5461], ["O", "2i", 0.3411, 0.8377, 0.5923], ["N", "2i", 0.1168, 0.7541, 0.3546], ["N", "2i", 0.2641, 0.1956, 0.2065], ["N", "2i", 0.3124, 0.8568, 0.3885], ["N", "2i", 0.3548, 0.0927, 0.1863], ["N", "2i", 0.3989, 0.9169, 0.3253], ["N", "2i", 0.4113, 0.0535, 0.0972], ["H", "2i", 0.1802, 0.328, 0.5798], ["H", "2i", 0.2554, 0.5183, 0.6075], ["H", "2i", 0.2126, 0.5811, 0.7125], ["H", "2i", 0.353, 0.8598, 0.5289], ["H", "2i", 0.4093, 0.9087, 0.6396], ["H", "2i", 0.4118, 0.6221, 0.429], ["S", "2i", 0.1504, 0.3713, 0.1296], ["S", "2i", 0.2131, 0.3923, 0.804], ["S", "2i", 0.2303, 0.846, 0.2108], ["S", "2i", 0.3523, 0.1475, 0.026]], "relaxed_in": "r²SCAN+rVV10", "before_relaxation": {"source": "a measured one from the Crystallography Open Database", "space_group": "P-1", "cell": {"a": 3.708, "b": 12.401, "c": 14.024, "alpha": 101.51, "beta": 93.48, "gamma": 98.45}, "sites": [["Na", "2i", 0.2039, 0.2814, 0.3761], ["Au", "2i", 0.1824, 0.3874, 0.9695], ["C", "2i", 0.0454, 0.7301, 0.2543], ["C", "2i", 0.2486, 0.2385, 0.126], ["O", "2i", 0.2337, 0.595, 0.6474], ["O", "2i", 0.3318, 0.3766, 0.5449], ["O", "2i", 0.3427, 0.8393, 0.5939], ["N", "2i", 0.1193, 0.7514, 0.3514], ["N", "2i", 0.2524, 0.1949, 0.2056], ["N", "2i", 0.3137, 0.8555, 0.3859], ["N", "2i", 0.3423, 0.0906, 0.185], ["N", "2i", 0.3943, 0.9139, 0.3216], ["N", "2i", 0.4025, 0.053, 0.0967], ["H", "2i", 0.193, 0.328, 0.574], ["H", "2i", 0.224, 0.53, 0.613], ["H", "2i", 0.225, 0.586, 0.7], ["H", "2i", 0.364, 0.863, 0.546], ["H", "2i", 0.399, 0.905, 0.637], ["H", "2i", 0.469, 0.627, 0.433], ["S", "2i", 0.1452, 0.3702, 0.129], ["S", "2i", 0.2138, 0.393, 0.8073], ["S", "2i", 0.2244, 0.8421, 0.2084], ["S", "2i", 0.3514, 0.148, 0.0271]]}}, "values": {"formation_energy_eV_per_atom": -0.327, "energy_above_hull_meV_per_atom": 243, "cohesive_energy_eV_per_atom": 3.98, "band_gap_eV": 2.1, "gap_is_direct": false, "least_direct_gap_eV": 2.53, "density_g_per_cm3": 2.82, "volume_Å3_per_atom": 13.08, "magnetic_order": "none", "formation_energy_with_spin_orbit_eV_per_atom": -0.326, "band_gap_with_spin_orbit_eV": 2.06, "least_direct_gap_with_spin_orbit_eV": 2.38, "dimensions_of_bonding": 1, "is_polar": false, "nearest_neighbours_Å": {"O–H": 0.97, "N–N": 1.28, "C–N": 1.34, "N–S": 1.69, "C–S": 1.7, "Au–S": 2.3, "Na–O": 2.39}, "neighbours": {"Na": "5 O at 2.39 to 2.45 Å and 1 N at 2.44 Å [NaO₅N octahedron, angles 82 to 100°]", "Au": "2 S at 2.30 Å (176° apart) [1 more S at 3.36 Å]", "C1 and C2": "1 N at 1.34 Å and 2 S at 1.70 to 1.71 Å", "O1 and O3": "2 H at 0.97 to 0.98 Å (104° apart) and 2 Na at 2.42 to 2.45 Å (Na–O–Na 97°)", "O2": "2 H at 0.97 and 0.99 Å (104° apart) and 1 Na at 2.39 Å", "N1": "1 N at 1.33 Å and 1 C at 1.34 Å (N–N–C 112°)", "N2": "1 C at 1.34 Å, 1 N at 1.34 Å (C–N–N 111°) and 1 Na at 2.44 Å", "N3 and N4": "2 N at 1.28 to 1.34 Å (117° apart)", "N5 and N6": "1 N at 1.28 Å and 1 S at 1.69 Å (N–N–S 110 to 111°)", "H1 and H4": "1 O at 0.97 to 0.99 Å, facing 1 N at 1.77 to 1.94 Å (O–H···N 163 to 175°)", "H2": "1 O at 0.98 Å, facing 1 O at 1.83 Å (O–H···O 176°)", "H3": "1 O at 0.97 Å, facing 1 S at 2.63 Å (O–H···S 141°)", "H5": "1 O at 0.97 Å, facing 1 N at 2.10 Å (O–H···N 152°)", "H6": "1 O at 0.97 Å, facing 1 N at 2.44 Å (O–H···N 135°)", "S1 and S2": "1 C at 1.70 to 1.71 Å and 1 Au at 2.30 Å (C–S–Au 103 to 105°)", "S3 and S4": "1 N at 1.69 Å and 1 C at 1.71 Å (N–S–C 90 to 91°)"}, "shortest_distances_of_other_pairs_Å": {"Au–Au": 3.22, "Na–Na": 3.65}, "lowest_mixture_of_other_formulas": [{"formula": "(NH4)2S5", "space_group": "P2_1/c", "share_of_atoms": 0.303, "formation_energy_eV_per_atom": -0.3, "structure_is_from": "the Materials Project"}, {"formula": "N2", "space_group": "P4_2/mnm", "share_of_atoms": 0.193, "formation_energy_eV_per_atom": -0.047, "structure_is_from": "the Materials Project"}, {"formula": "Na2SO4", "space_group": "Fddd", "share_of_atoms": 0.152, "formation_energy_eV_per_atom": -2.009, "structure_is_from": "the Materials Project"}, {"formula": "(NH4)2SO4", "space_group": "Pna2_1", "share_of_atoms": 0.117, "formation_energy_eV_per_atom": -0.92, "structure_is_from": "the Materials Project"}, {"formula": "AuS", "space_group": "C2/m", "share_of_atoms": 0.087, "formation_energy_eV_per_atom": -0.089, "structure_is_from": "our own calculations"}, {"formula": "C", "share_of_atoms": 0.081}, {"formula": "NH4CH2O2N", "space_group": "Ibam", "share_of_atoms": 0.068, "formation_energy_eV_per_atom": -0.731, "structure_is_from": "the Materials Project"}], "energy_above_that_mixture_meV_per_atom": 243}, "measured": ["Measured at 90 K: a = 3.708 Å, b = 12.401 Å, c = 14.024 Å, α = 101.51°, β = 93.48° and γ = 98.45° (Lim et al., Dalton transactions, 2014; COD 7031811). The relaxed volume is 3.3% smaller. In the measured cell, the relaxed fractional coordinates put every atom but H within 0.07 Å of its measured place, and every H within 0.24 Å. A measured place of H is often rough, above all where it was found with X-rays, which hardly see H and put it too near the atom that it is bonded to.", "Measured: volume 13.53 Å³/atom (90 K, diffraction)."], "notes_on_the_results": {"notes": ["DFT reaches this structure both by itself and after a learned potential has taken the relaxation's first steps. No distortion of lower symmetry was looked for, except any that an order of spins or orbitals brings, so the crystal may be unstable against one.", "Through its 5 O and 1 N, Na shares edges with 2 Na. That count leaves out Au, C and S.", "The strongest bonds, judged by their lengths, form chains, and the shortest contact between those is N–H at 1.77 Å. Between atoms other than H it is O–N at 2.76 Å.", "The formation energy is relative to bcc Na, fcc Au, graphite, O₂ molecules, N₂ molecules, H₂ molecules and orthorhombic S₈.", "The relaxed crystal is itself among the listed phases, and the Materials Project or the COD lists a sample in its space group.", "No moments survive from a start with parallel spins.", "The band gap is indirect, from the zone-boundary point k = (0, 0, 0.5) to the zone-boundary point k = (−0.5, 0.5, 0.5). The least direct gap lies at a point near k = (0.46, −0.35, 0.39). Here k is in the reciprocal axes of the conventional cell."]}, "run_times": {"relaxation_and_ground_state": ["The learned potential PET-MAD, first guess at the structure, which DFT may not use (46 atoms): 34 s on 4 vCPUs (AMD EPYC).", "r²SCAN+rVV10 single point, 3 runs (46 atoms): from 10 s (12 k-points) to 19 s (20 k-points, spin-polarised) on 16 vCPUs (AMD EPYC), summing to 46 s.", "r²SCAN+rVV10 relaxation, 4 runs (46 atoms): from 15 s (12 k-points, 5 steps) to 49 s (20 k-points, 14 steps) on 16 vCPUs (AMD EPYC), summing to 2.3 min.", "r²SCAN+rVV10 single point with band energies, 4 runs (46 atoms, 20 k-points): from 14 s (bands at 15 k-points) to 40 s (bands at 104 k-points) on 16 vCPUs (AMD EPYC), summing to 93 s.", "r²SCAN+rVV10+SOC single point with band energies (46 atoms, 12 k-points, bands at 14 k-points): 42 s on 16 vCPUs (AMD EPYC).", "Together these used 88 vCPU-minutes."]}}